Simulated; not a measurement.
{"fragment": "Ti(HI)(NH)", "formula": "TiH2NI", "face": "TiN(100)", "about": "Part of a network of reactions for the thermal atomic layer deposition of TiN on itself. The slab was cut from the crystal at rev-vdW-DF2's lattice (a = 4.230 Å), and is 6.4 Å thick, with its lowest 50% of atoms held and N and Ti outermost. In rev-vdW-DF2 it had the lowest surface energy of 6 endings with the film's own formula, of 6 low-index faces that aren't polar, each in its smallest cell. In rev-vdW-DF2's tests of this slab with Cl, CO and an adatom, a finer k-mesh than the energies' moved an energy of adsorption by up to 0.03 eV (1.4%), a wider cell (where the site was the same) by 0.010 eV (0.5%), and more held layers by 0.12 eV (6.2%), where the percentages are of those energies' mean size. Its low work function can bring the program's warning of density in the vacuum, but 7.5 Å more vacuum moved the energies of NH₃, NH₂ and Br by under 0.001 eV (0.1% of their binding). Vibrations are taken on a rigid slab, so by the reduced mass the stretch of a bond to one of its N, other than H's, can be a quarter or more too low.", "method": "Plane-wave PAW DFT. rev-vdW-DF2 made the structures and vibrations, from starts that learned potentials proposed, and r²SCAN+rVV10, optB88-vdW and RPBE are single points on those structures. optB88-vdW is close kin to rev-vdW-DF2, so their agreement shows little, and RPBE has no dispersion, so it binds large fragments too weakly. A star marks what is adsorbed. Each fragment is alone in its cell on a clean face, where a film that grows is crowded and rough. Energies are electronic, with no zero-point energy unless they say so. The slab is Ti48N48, with its lowest 48 atoms held, in a cell of 1.07 nm² by 25 Å, with a dipole correction. Its k-mesh is 2×2 shifted for structures and 3×3 for energies, which are extrapolated from a Gaussian smearing of 0.2 eV. Each energy had a search for lower electronic states. rev-vdW-DF2's also tested for a magnet, and the other methods have spin only where it found one. Free molecules and solids were relaxed in rev-vdW-DF2 too, in cells and meshes of their own, and each method has one cutoff for them and the slab. Atoms count as bonded within 1.22 times the sum of their covalent radii plus 0.1 Å, and hollows of different stacking aren't told apart. Wavenumbers are with the slab held still, so by the reduced mass the stretch of a bond to one of its atoms is too low, by up to about half where that atom is much the lighter.", "search": "The learned potential PET-MAD relaxed 112 starts, which were made by docking it at random sites. It then tried 64 changes to the lowest. Another learned potential relaxed 144 more starts. DFT relaxed 4 of the proposed structures.", "known_errors": ["Against 9 binding energies of H, O and small molecules on Ru, Rh and Ir, derived from measurements, the mean absolute error was 0.33 eV (29% of the mean size) in rev-vdW-DF2, 0.49 (43%) in r²SCAN+rVV10, 0.33 (29%) in optB88-vdW and 0.29 (25%) in RPBE. In rev-vdW-DF2, all of them were too strong. RPBE's error is mostly that of NH₃ and two alkanes, which it binds too weakly or not at all. In rev-vdW-DF2, 7 differences between them of over 0.2 eV (0.61 on average) were 25% off, and 100% had the right sign. So rev-vdW-DF2 missed our pass mark (0.2 eV and 25%, with differences under 50% off and 85% right in sign). Trends between faces are barely tested. No measured case had a halogen, a precursor or a large ligand, or was on Mo or a compound.", "In all 26 whole reactions that were checked against tabulated enthalpies (of metal halides, carbonyls and RuO₄), all four methods put the way from the gaseous precursor to the film too far uphill, by a mean 1.6 to 1.9 eV a molecule (47% to 57% of the mean size). Their spread doesn't show this error, and how it's shared among the steps is unknown.", "A random 75 early fragments were searched again, about three times as hard and from another seed. In rev-vdW-DF2 that found a state over 0.1 eV lower (3% of a mean formation energy) in 6 of them, by at most 0.8 eV. The larger ones among them had had about 50 to 65 starts on PET-MAD, where later ones have 112."], "first_starts_that_became_something_else_on_PET-MAD": {"Ti(NH)I* + H*": 77, "TiH(NH)I*": 3}, "formation_energy_eV": {"reaction": "Ti(solid) + HI(g) + NH3(g) → Ti(HI)(NH)* + H2(g)", "rev-vdW-DF2": -0.2, "r²SCAN+rVV10": -0.28, "optB88-vdW": -0.41, "RPBE": 0.71, "range": "1.12 eV, 280% of their mean size (0.21 eV without RPBE)", "signs": "differ, but only by RPBE's"}, "in_rev-vdW-DF2": {"bonded": "Ti to 1 N and 4 Ti; N to 1 Ti", "bonds_to_the_slab_Å": {"Ti1–N(s)": [1.94], "Ti1–Ti(s)": [2.83, 2.92, 3.14, 3.15], "N4–Ti(s)": [2.05]}, "own_bonds_Å": {"Ti1–I2": 2.7, "I2–H3": 1.81, "Ti1–N4": 1.81, "N4–H5": 1.02}, "bader_charge_e": -0.06, "bader_charges_e": {"Ti1": 1.27, "I2": -0.21, "H3": -0.17, "N4": -1.31, "H5": 0.36}, "work_function_eV": {"clean": 3.17, "with_it": 3.51}, "d_band_centre_of_the_bonded_atoms_when_clean_eV": 0.79, "largest_move_of_a_slab_atom_Å": 0.21, "wavenumbers_cm-1": "15 35 65 136 169 196 278 303 328 389 393 506 730 1252 3425", "poses_and_their_eV_above_it_on_the_structures_mesh": [["Ti to 1 N and 4 Ti; N to 1 Ti", 0.0], ["Ti to 1 N and 4 Ti; I to 1 Ti; N to 1 Ti", 0.01]], "structure_Å": "Ti1 0.00 0.00 1.99; I2 2.23 -0.71 3.34; H3 2.06 -1.41 5.00; N4 -0.48 1.75 2.08; H5 -0.44 2.52 2.76; Ti(s) -0.54 1.98 0.05; Ti(s) 2.05 0.28 -0.07; Ti(s) -2.26 -0.60 -0.10; Ti(s) 0.32 -2.30 -0.14; N(s) -0.10 -0.16 0.06"}, "run_times": ["a search for a fragment's poses with the learned potential PET-MAD (101 atoms): 675 s on 16 vCPUs (Intel Xeon).", "relaxations with a learned potential, and not DFT (101 atoms): 14 s on one shared H100.", "rev-vdW-DF2 relaxation of a slab, 5 runs (96 to 101 atoms): 72 to 853 s each on 16 vCPUs (AMD EPYC, Intel Xeon).", "rev-vdW-DF2 single point on a slab, with a search for lower electronic states, 3 runs (96 to 101 atoms): 53 to 967 s each on 16 vCPUs (AMD EPYC, Intel Xeon).", "r²SCAN+rVV10 single point on a slab, with a search for lower electronic states, 2 runs (96 to 101 atoms): 141 to 1,072 s each on 16 vCPUs (AMD EPYC, Intel Xeon).", "optB88-vdW single point on a slab, with a search for lower electronic states, 2 runs (96 to 101 atoms): 53 to 62 s each on 16 vCPUs (AMD EPYC).", "RPBE single point on a slab, with a search for lower electronic states, 2 runs (96 to 101 atoms): 67 to 125 s each on 16 vCPUs (AMD EPYC, Intel Xeon).", "rev-vdW-DF2 single point on a slab, with a search for lower electronic states (101 atoms): 481 s on 32 vCPUs (Intel Xeon).", "rev-vdW-DF2 force constants of an adsorbate by finite differences in the DFT code (101 atoms): 840 s on 16 vCPUs (Intel Xeon)."]}